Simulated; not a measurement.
{"formula": "TiPt14Cu", "space_group": "P4/mmm", "property": "Bader charges", "method": {"name": "r²SCAN, with Bader's analysis of the density", "program": "our DFT code", "known_error": "In our tests on over 100 crystals, our DFT code's and VASP's mean charges of an element differed by 0.01 e in the median, and by about 0.3 e at most, in perchlorates, where our DFT code's match a calculation with all the electrons."}, "notes": ["Sites are numbered by element in the order of the structure's list, and are given only where an element's atoms differ by 0.05 e or more.", "A Bader charge is not an oxidation state: in a salt it's usually smaller, and in an alloy it also counts how the atoms share the space.", "Our own script averages the atoms' charges, and gives any maximum of the density on a bond between two like atoms of a non-metal or metalloid to those atoms.", "Electrons between the atoms, as in an electride, count as an atom's unless the density has a maximum there.", "The values leave out spin–orbit coupling."], "values": {"mean_charges_e": {"Ti": 1.7, "Pt": -0.16, "Cu": 0.5}, "charges_of_unlike_sites_e": {"Pt1": 0.01, "Pt2": -0.08, "Pt3": -0.06, "Pt4": -0.27, "Pt5": -0.19}, "mean_basin_volumes_Å3": {"Ti": 8.5, "Pt": 15.9, "Cu": 9.9}}, "structure": {"cell": {"a": 5.53, "c": 7.858}, "sites": [["Ti", "1a", 0, 0, 0], ["Pt", "1b", 0, 0, 0.5], ["Pt", "1d", 0.5, 0.5, 0.5], ["Pt", "2e", 0, 0.5, 0.5], ["Pt", "2f", 0, 0.5, 0], ["Pt", "8r", 0.2493, 0.2493, 0.242], ["Cu", "1c", 0.5, 0.5, 0]], "relaxed_in": "r²SCAN", "starting_structure": "a calculated one from the Alexandria database"}, "ground_state": {"method": "r²SCAN", "program": "our DFT code", "energy_above_hull_meV_per_atom": 37, "magnetic_order": "none"}, "run_times": {"this_property": ["Our DFT code, r²SCAN single point with Bader charges (16 atoms, 864 k-points): 55 s on 16 vCPUs (Intel Xeon)."]}}